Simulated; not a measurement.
{"formula": "BaFe2Al9", "space_group": "P6/mmm", "property": "magnetic moments under pressure", "method": {"name": "r²SCAN, from cells of slightly less and more volume with the shape and atoms relaxed, at 0 K", "program": "dft", "known_error": "In our tests of r²SCAN on three strongly magnetic metals, the net moment's fall with pressure was within 12% of the measured one in two of them, but three times too small in YFe₂, and in 29 crystals whose d ln m/d ln V was 1 or more, another meta-GGA found no magnetic order in half, and typically differed by a factor of two in the rest."}, "notes": ["The remaining notes are on the crystal's structure and ground state.", "r²SCAN can give a metal moments that are too large, or that the real one lacks, and can choose the wrong order."], "values": {"log_moment_slope_with_log_volume": 2.74, "hydrostatic_bulk_modulus_GPa": 79.0}, "measured": ["Measured: bulk modulus 75 GPa (295 K, synchrotron powder XRD to 7 GPa)."], "structure": {"cell": {"a": 7.979, "c": 3.936}, "sites": [["Ba", "1a", 0, 0, 0], ["Fe", "2c", "1/3", "2/3", 0], ["Al", "3f", 0.5, 0, 0], ["Al", "6m", 0.2169, 0.4338, 0.5]], "relaxed_in": "r²SCAN", "starting_structure": "a calculated one from the Materials Project"}, "ground_state": {"method": "r²SCAN", "program": "dft", "energy_above_hull_meV_per_atom": 0, "magnetic_order": "antiferromagnetic"}, "notes_on_the_results": {"notes": ["With 2% less and more volume (steps of 0.02 in ln V), and the shape and atoms relaxed, in the same magnetic order, the pressure changes by +1.65 and −1.51 GPa, which is a bulk modulus of 79.0 GPa. Each 1% of volume changes a by 0.32% and c by 0.37%.", "The integral of the spin density's size, which is 0.30 μB per atom, changes by −5.42% when squeezed and by +5.52% when stretched, so d ln m/d ln V is 2.74."]}, "run_times": {"this_property": ["r²SCAN relaxation in a fixed cell, 5 runs (24 atoms, 7×7×7 k-mesh, spin-polarised): from 34 s (1 step) to 82 s (3 steps) on 16 vCPUs, summing to 4.6 min."]}}